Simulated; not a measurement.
{"formula": "Mg2CdZnSe4", "space_group": "I-42m", "property": "Seebeck coefficient against doping and temperature", "of": {"carriers": "electrons"}, "method": {"name": "Boltzmann equation at a constant relaxation time, on HSE06's bands with spin–orbit coupling, as our own script fitted them to its levels and r²SCAN's", "program": "The DFT code and BoltzTraP2 26.3.1"}, "notes": ["BoltzTraP2 interpolated the bands from 88 k-points that symmetry leaves distinct, and misses further points near the edges by about 1 meV.", "Each mass is that of one parabolic band with as many electrons and the same conductivity or Seebeck coefficient.", "The values without an axis are for grains of all orientations side by side.", "While one sign of carrier conducts, the coefficient depends on how the relaxation time changes with energy, and not on its length. The second set of values has scattering in proportion to the density of states, which in doped crystals missed measurements by more, nearly always falling short, and sometimes had the wrong sign.", "The highest power factor is sought among the dopings of 10¹⁷ to 10²¹ per cm³ that give the coefficient the carriers' own sign, and leave the Fermi level within 0.5 eV of the gap.", "Doping only moves the Fermi level in the static crystal's bands, which is crude at 10²¹ per cm³. Phonon drag and polarons are left out, and whether the crystal can be so doped or so heated isn't calculated.", "The remaining notes are on the crystal's structure and ground state.", "The gap in r²SCAN+rVV10 is typically 20 to 30% too narrow, by our tests."], "caution": "Some of these results are doubtful; see the notes after them.", "structure": {"cell": {"a": 5.918, "c": 11.706}, "sites": [["Mg", "4d", 0, 0.5, 0.25], ["Cd", "2a", 0, 0, 0], ["Zn", "2b", 0, 0, 0.5], ["Se", "8i", 0.2359, 0.2359, 0.3755]], "relaxed_in": "r²SCAN+rVV10", "starting_structure": "a calculated one from the Alexandria database"}, "values": {"net_doping_per_cm3": [1e+18, 1e+19, 1e+20, 1e+21], "seebeck_coefficient_microvolt_per_K": {"300 K": [-269, -104, -27, null], "600 K": [-359, -174, -53, null], "900 K": [-414, -224, -79, null]}, "seebeck_coefficient_with_scattering_by_density_of_states_microvolt_per_K": {"300 K": [-221, -69, -11, null], "600 K": [-307, -128, -23, null], "900 K": [-358, -170, -37, null]}, "seebeck_coefficient_by_axis_microvolt_per_K": {"a": {"300 K": [-269, -104, -27, null], "600 K": [-359, -174, -53, null], "900 K": [-414, -223, -79, null]}, "c": {"300 K": [-269, -104, -27, null], "600 K": [-359, -174, -54, null], "900 K": [-414, -224, -79, null]}}, "conductivity_over_relaxation_time_1e18_per_ohm_m_s": {"300 K": [0.16, 1.5, 12, null], "600 K": [0.15, 1.5, 12, null], "900 K": [0.14, 1.4, 12, null]}, "conductivity_over_relaxation_time_by_axis_1e18_per_ohm_m_s": {"a": {"300 K": [0.16, 1.6, 12, null], "600 K": [0.15, 1.5, 12, null], "900 K": [0.15, 1.4, 12, null]}, "c": {"300 K": [0.15, 1.4, 11, null], "600 K": [0.14, 1.4, 11, null], "900 K": [0.13, 1.3, 11, null]}}, "fermi_level_above_the_conduction_band_bottom_eV": {"300 K": [-0.01, 0.09, 0.39, null], "600 K": [-0.08, 0.06, 0.38, null], "900 K": [-0.18, 0.02, 0.37, null]}, "conductivity_mass_in_electron_masses": {"300 K": [0.18, 0.19, 0.23, null], "600 K": [0.19, 0.19, 0.24, null], "900 K": [0.2, 0.2, 0.24, null]}, "seebeck_mass_in_electron_masses": {"300 K": [0.17, 0.17, 0.19, null], "600 K": [0.18, 0.18, 0.19, null], "900 K": [0.18, 0.18, 0.2, null]}, "highest_power_factor_over_relaxation_time_1e10_W_per_m_K2_s": {"300 K": 1.7, "600 K": 4.6, "900 K": 8.2}, "doping_at_that_power_factor_per_cm3": {"300 K": 6e+18, "600 K": 2e+19, "900 K": 3e+19}, "seebeck_coefficient_at_that_power_factor_microvolt_per_K": {"300 K": -134, "600 K": -133, "900 K": -136}, "gap_of_these_bands_eV": 2.6}, "ground_state": {"method": "r²SCAN+rVV10", "program": "dft", "energy_above_hull_meV_per_atom": 20, "magnetic_order": "none"}, "notes_on_the_results": {"notes": ["The bands are r²SCAN's, corrected by a fit to HSE06's own levels at 39 k-points. Near the edges the fit misses a point that is left out of it by about 1 meV, on average.", "The bands have a gap of 2.60 eV, against a gap of 2.17 eV in r²SCAN with spin–orbit coupling.", "Within 0.3 eV of their bottom, the conduction bands have minima at Γ (one valley).", "A null Seebeck coefficient at one doping is where the Fermi level would lie over 0.5 eV beyond the gap, which wasn't calculated."], "on_the_method": {"known_error": "In our only tests with gaps over 1 eV in r²SCAN, on three oxides and TiCoSb, whose gaps reach 2.2 eV, it fell short of all 14 measured coefficients, typically by a third."}}, "run_times": {"this_property": ["r²SCAN single point, 2 runs (8 atoms): 6 s (75 k-points) and 11 s (200 k-points) on 4 vCPUs.", "r²SCAN single point with band energies, 2 runs (8 atoms, 75 k-points): 5 s (bands at 3 k-points) and 17 s (bands at 49 k-points) on 4 vCPUs.", "r²SCAN+SOC single point with band energies, 3 runs (8 atoms, 75 k-points): from 16 s (bands at 16 k-points) to 63 s (bands at 66 k-points) on 16 vCPUs, summing to 1.9 min.", "r²SCAN+SOC single point with band energies, 2 runs (8 atoms, 75 k-points): 25 s (bands at 5 k-points) and 30 s (bands at 3 k-points) on 4 vCPUs (AMD EPYC).", "Gaussian-process model of a hybrid's correction to the bands, 3 runs: 1 to 2 s each on 4 vCPUs (AMD EPYC), summing to 5 s.", "HSE06+SOC single point with band energies, 2 runs (8 atoms, 16 k-points, light settings): 3.0 min (bands at 19 k-points) and 3.3 min (bands at 15 k-points) on 16 vCPUs (AMD EPYC).", "BoltzTraP2, band interpolation and Boltzmann transport (8 atoms, 14 bands, 88 irreducible k-points): 8 s on 4 vCPUs (AMD EPYC).", "BoltzTraP2, band interpolation and search for valleys (8 atoms, 14 bands, 88 irreducible k-points): 9 s on 4 vCPUs (AMD EPYC).", "Together these used 2.3 vCPU-hours."]}}